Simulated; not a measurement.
{"property": "charge levels of a point defect", "host": "bixbyite Y₂O₃", "formula": "Y2O3", "space_group": "Ia-3", "defect": "Cl on a site of O", "symbol": "Cl_O", "method": "The defects' values and the gaps are calculated by DFT, and not measured. The main ones are the hybrid HSE06's, with PBE0's and r²SCAN's beside them where those were obtained. The program is the DFT code, a plane-wave PAW code, at 420 eV, with one mean-value k-point in each supercell. In every functional the cell is held at r²SCAN's lattice, and the host's sites and the distances between them are r²SCAN's. At each charge r²SCAN relaxed many starts in the small cell (sites, bonds made or broken, spins and random moves), and the best of those in the main cell. HSE06 then relaxed the best few at the charges that might be stable, with further starts where a carrier might settle on one atom. PBE0, whose gap is wider, relaxed HSE06's lowest states again. Charged cells have Kumagai and Oba's correction (Phys. Rev. B 89, 195205), by our own code, with the static permittivity. Band edges are the perfect crystal's in the same functional, a hybrid's from a coarse mesh plus r²SCAN's change to a fine one, and they aren't shifted to the measured gap. As a check of the size, r²SCAN's lowest structures were relaxed again in the large cell. There is no spin–orbit coupling, dispersion term or vibrational energy. Each run's spin is collinear and fixed. Open shells with no net spin were tried only on dangling bonds in a covalent crystal, or where some moments had turned over by themselves. Holes on separate anions were mostly tried only with parallel spins, so their net spin is undecided.", "known_error": "Against 60 measured levels of pairs, most of them in Si and none a deep one in an oxide, this method's HSE06 missed by 0.09 eV on average and by at most 0.42, so close levels or spins may be in the wrong order, and 14 of the 60 came out metastable or at or beyond a band's edge. Against 18 measured binding energies HSE06 missed by 0.21 eV on average and by at most 0.74, nearly always binding too strongly. Other functionals' values weren't checked against measurements. Levels in wide-gap oxides and nitrides are probably less sure, since they move with the share of exact exchange. The large cell moved about 95% of r²SCAN's levels and bindings by 0.09 eV or less, though it tends to move a layered host's further. Searching 61 defects again, with three times the random moves, found a lower state in HSE06 for 5 of them, by 0.2 to 0.5 eV, and at 7 of 183 stable charges.", "definitions": "Each charge has the lowest sites, shape and spin that were found for it, so a level may join states on unlike sites. Levels are thermodynamic. Stable charges, structures and unlabelled values are HSE06's. A level at or just beyond an edge is of a localised state, and may lie inside the real gap, above all where HSE06's is too narrow. Another functional's values are for the same charges, from its own valence band, and may lie outside its own gap. They're left out where no such state was obtained in it, or its lowest isn't counted. A state isn't counted if a carrier has over 30% of its weight spread on the far half of the atoms, so shallow, hydrogen-like levels are missing, and such a donor or acceptor shows as charged across the gap. Nor is one in which the host breaks down at an extreme charge, by joining its anions with more holes than the parts bring or by further atoms leaving their sites, though most that have a milder charge's shape do count, as do most pairs with v_O at +2. Such states weren't searched in full. A state's energy is its cell's less the perfect cell's, with its electrons exchanged at the valence band's top and no reservoir for its atoms. Its nearest atoms are in Å from its middle. An atom's moment is the spin in its share of the cell, which can be a neighbour's dangling bond's. A small v is a vacancy.", "band_gap_eV": {"HSE06": 5.66, "PBE0": 6.38, "r2SCAN": 4.68}, "stable_charges_in_HSE06": [1, 0, -1], "charge_transition_levels": [{"transition": "(+1/0)", "above_valence_band_eV": {"HSE06": 4.89, "PBE0": 5.28, "r2SCAN": 4.1, "r2SCAN_in_the_large_cell": 4.13}, "below_conduction_band_in_HSE06_eV": 0.77}, {"transition": "(0/-1)", "above_valence_band_eV": {"HSE06": 5.16, "PBE0": 5.55, "r2SCAN": 4.37, "r2SCAN_in_the_large_cell": 4.43}, "below_conduction_band_in_HSE06_eV": 0.5}], "states": [{"method": "HSE06", "charge": 1, "stable_for_fermi_levels_eV": [0.0, 4.89], "net_spin_μB": 0, "structure": "One Cl lies 0.34 Å from a 4-fold site of O, with 4 Y at 2.52 to 2.76 Å and 6 O at 2.87 to 3.25 Å.", "energy_eV": {"HSE06": -515.698}, "of_which_Kumagai_Oba_correction_eV": 0.175, "nearest_atoms": ["Cl 0.00 0.00 0.00", "Y 2.05 1.00 -1.07", "Y -1.46 -2.04 -0.65", "Y -1.46 0.88 1.97", "Y 1.46 -1.51 1.80", "O 0.25 1.93 -2.10", "O -2.76 -0.58 0.72", "O 2.98 -0.61 0.34", "O 0.19 -3.02 0.68", "O -0.20 -0.65 3.09"]}, {"method": "HSE06", "charge": 0, "stable_for_fermi_levels_eV": [4.89, 5.16], "net_spin_μB": 1, "structure": "One Cl lies 0.34 Å from a 4-fold site of O, with 4 Y at 2.53 to 2.75 Å and 6 O at 2.89 to 3.18 Å. Its largest moments, in μB, are 0.27 on Y.", "energy_eV": {"HSE06": -510.812}, "of_which_Kumagai_Oba_correction_eV": 0, "nearest_atoms": ["Cl 0.00 0.00 0.00", "Y -1.07 1.02 2.05", "Y -0.93 -1.98 -1.44", "Y 2.03 0.69 -1.54", "Y 1.45 -1.82 1.46", "O -2.01 2.06 0.26", "O 0.52 -0.75 -2.77", "O 0.55 -0.38 2.99", "O 2.99 -0.72 0.20", "O 0.50 2.14 -2.27", "O 0.59 -3.12 -0.19"], "next_state_found": {"method": "HSE06", "higher_by_eV": {"HSE06": 0.11}, "net_spin_μB": 1, "structure": "One Cl lies 0.33 Å from a 4-fold site of O, with 4 Y at 2.53 to 2.76 Å and 5 O at 2.88 to 3.13 Å. Its largest moments, in μB, are 0.25 on Y."}}, {"method": "HSE06", "charge": -1, "stable_for_fermi_levels_eV": [5.16, 5.66], "net_spin_μB": 2, "structure": "One Cl lies 0.33 Å from a 4-fold site of O, with 4 Y at 2.54 to 2.75 Å and 6 O at 2.90 to 3.20 Å. Its largest moments, in μB, are 0.27 on Y and 0.24 on Y.", "energy_eV": {"HSE06": -505.65}, "of_which_Kumagai_Oba_correction_eV": 0.019, "nearest_atoms": ["Cl 0.00 0.00 0.00", "Y 1.03 -1.08 2.06", "Y 0.80 2.01 -1.51", "Y -2.05 -0.74 -1.53", "Y -1.49 1.77 1.48", "O -0.57 0.62 -2.78", "O 1.97 -2.11 0.28", "O -0.58 0.33 3.01", "O -3.02 0.67 0.22", "O -0.64 3.08 -0.10"], "next_state_found": {"method": "HSE06", "higher_by_eV": {"HSE06": 0.34}, "net_spin_μB": 0, "structure": "One Cl lies 0.33 Å from a 4-fold site of O, with 4 Y at 2.53 to 2.74 Å and 6 O at 2.90 to 3.18 Å."}}, {"method": "HSE06", "charge": -2, "stable_for_fermi_levels_eV": null, "net_spin_μB": 1, "structure": "One Cl lies 0.30 Å from a 4-fold site of O, with 4 Y at 2.54 to 2.79 Å and 6 O at 2.91 to 3.23 Å. Its largest moments, in μB, are 0.26 on Y, 0.25 on Y and -0.18 on Y.", "energy_eV": {"HSE06": -499.985}, "of_which_Kumagai_Oba_correction_eV": 0.246}, {"method": "HSE06", "charge": -3, "stable_for_fermi_levels_eV": null, "net_spin_μB": 0, "structure": "One Cl lies 0.31 Å from a 4-fold site of O, with 4 Y at 2.54 to 2.74 Å and 6 O at 2.91 to 3.18 Å.", "energy_eV": {"HSE06": -493.985}, "of_which_Kumagai_Oba_correction_eV": 0.781}], "search": {"charges_tried": [-3, -2, -1, 0, 1, 2, 3, 4, 5], "r2SCAN_relaxations_in_the_small_cell": 616, "r2SCAN_relaxations_in_the_main_cell": 43, "HSE06_relaxations": 21}, "host_crystal": {"lattice": "relaxed in r²SCAN", "primitive_cell_Å": ["5.3046 5.3046 5.3046", "5.3046 -5.3046 -5.3046", "-5.3046 5.3046 -5.3046"], "atoms_Å": ["Y 0.0000 0.0000 0.0000", "Y 0.0000 5.3046 0.0000", "Y 0.0000 0.0000 -5.3046", "Y 5.3046 0.0000 0.0000", "Y -2.3069 5.3046 -2.6523", "Y 7.6115 0.0000 -2.6523", "Y 2.3069 0.0000 -2.6523", "Y 2.9977 5.3046 -2.6523", "Y 2.6523 2.9977 0.0000", "Y 2.6523 2.3069 -5.3046", "Y 7.9569 2.3069 0.0000", "Y -2.6523 2.9977 -5.3046", "Y 0.0000 2.6523 -7.6115", "Y 5.3046 2.6523 2.3069", "Y 5.3046 2.6523 -2.9977", "Y 0.0000 2.6523 -2.3069", "O 1.0434 1.4936 -3.9266", "O 4.2612 3.8110 -1.3780", "O -1.0434 3.8110 -3.9266", "O 6.3480 1.4936 -1.3780", "O 1.0434 9.1156 -1.3780", "O 4.2612 -3.8110 -3.9266", "O -1.0434 6.7981 -1.3780", "O 6.3480 -1.4936 -3.9266", "O 1.3780 6.3480 -3.8110", "O 3.9266 -1.0434 -1.4936", "O 1.3780 4.2612 -1.4936", "O 3.9266 1.0434 -3.8110", "O 3.9266 6.3480 3.8110", "O 1.3780 -1.0434 -9.1156", "O 3.9266 4.2612 1.4936", "O 1.3780 1.0434 -6.7981", "O 1.4936 6.6826 1.0434", "O 3.8110 -1.3780 -6.3480", "O 3.8110 6.6826 -1.0434", "O 1.4936 -1.3780 -4.2612", "O 3.8110 3.9266 -4.2612", "O 1.4936 1.3780 -1.0434", "O 1.4936 3.9266 -6.3480", "O 3.8110 1.3780 1.0434"], "static_permittivity_in_r2SCAN_xx_yy_zz": [12.8, 12.8, 12.8], "supercells": {"small": {"atoms": 80, "nearest_image_Å": 10.6}, "main": {"atoms": 160, "nearest_image_Å": 15, "matrix": [[-1, 1, 0], [0, -1, 1], [1, 2, 1]], "k_point": [-0.02, -0.23, -0.25]}, "large": {"atoms": 320, "nearest_image_Å": 18.4}}}, "notes_on_the_results": {"notes_with_values_in_HSE06_unless_they_name_another_method": ["In HSE06 the host traps a hole by itself, 0.13 eV from the band's edge, so a further one that a defect holds no more than 0.05 eV deeper isn't counted."]}, "run_times": ["search of many r²SCAN relaxations, four at a time, in the small cell, 9 runs (80 atoms): 1,098 to 2,541 s each on 16 vCPUs (AMD EPYC).", "r²SCAN relaxation, in the main cell, 44 runs: 56 to 734 s each on 8 vCPUs (AMD EPYC, Intel Xeon).", "HSE06 band edges, in the primitive cell (40 atoms): 18 s on 32 vCPUs (AMD EPYC).", "r²SCAN band edges, in the primitive cell, 2 runs (40 atoms): 7 to 10 s each on 32 vCPUs (AMD EPYC).", "HSE06 relaxation, in the main cell, 22 runs: 6 to 26 s each on one H100.", "r²SCAN relaxation, in the large cell, 7 runs: 5 to 15 s each on one H100.", "PBE0 relaxation, in the main cell, 8 runs: 6 to 17 s each on one H100.", "PBE0 band edges, in the primitive cell (40 atoms): 13 s on 32 vCPUs (AMD EPYC)."]}